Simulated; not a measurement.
{"formula": "La10MgGa9O30", "space_group": "P-1", "property": "Bader charges", "method": {"name": "r²SCAN, with Bader's analysis of the density", "program": "our DFT code", "known_error": "In our tests on over 100 crystals, our DFT code's and VASP's mean charges of an element differed by 0.01 e in the median, and by about 0.3 e at most, in perchlorates, where our DFT code's match a calculation with all the electrons."}, "notes": ["A Bader charge is not an oxidation state: in a salt it's usually smaller, and in an alloy it also counts how the atoms share the space.", "Our own script averages the atoms' charges, and gives any maximum of the density on a bond between two like atoms of a non-metal or metalloid to those atoms.", "Electrons between the atoms, as in an electride, count as an atom's unless the density has a maximum there."], "caution": "The crystal's structure or ground state is in some doubt; see the notes after the results.", "values": {"mean_charges_e": {"La": 2.15, "Mg": 1.75, "Ga": 2.0, "O": -1.38}, "mean_basin_volumes_Å3": {"La": 17.3, "Mg": 4.2, "Ga": 6.6, "O": 11.8}}, "structure": {"cell": {"a": 7.797, "b": 9.446, "c": 9.569, "alpha": 81.19, "beta": 66.29, "gamma": 66.62}, "sites": [["La", "2i", 0.0489, 0.2982, 0.0994], ["La", "2i", 0.1502, 0.9007, 0.2976], ["La", "2i", 0.2501, 0.5, 0.5002], ["La", "2i", 0.3454, 0.0993, 0.7026], ["La", "2i", 0.4463, 0.7026, 0.9008], ["Mg", "1a", 0, 0, 0], ["Ga", "1d", 0.5, 0, 0], ["Ga", "2i", 0.1005, 0.599, 0.2004], ["Ga", "2i", 0.1999, 0.2004, 0.4003], ["Ga", "2i", 0.3012, 0.8001, 0.5989], ["Ga", "2i", 0.3999, 0.4001, 0.7996], ["O", "2i", -0.0035, 0.1932, 0.8722], ["O", "2i", 0.013, 0.3274, 0.5857], ["O", "2i", 0.037, 0.7872, 0.6374], ["O", "2i", 0.1612, 0.4158, 0.7629], ["O", "2i", 0.199, 0.0134, 0.5249], ["O", "2i", 0.1922, 0.8737, 0.806], ["O", "2i", 0.2017, 0.3873, 0.2735], ["O", "2i", 0.2143, 0.5252, 0.9866], ["O", "2i", 0.2458, 0.9861, 0.0367], ["O", "2i", 0.363, 0.6127, 0.1636], ["O", "2i", 0.3972, 0.2136, 0.923], ["O", "2i", 0.3879, 0.0767, 0.2138], ["O", "2i", 0.4007, 0.5862, 0.6735], ["O", "2i", 0.4117, 0.7256, 0.3877], ["O", "2i", 0.434, 0.1895, 0.4408]], "relaxed_in": "r²SCAN", "starting_structure": "a calculated one from the Materials Project"}, "ground_state": {"method": "r²SCAN", "program": "our DFT code", "energy_above_hull_meV_per_atom": 19, "magnetic_order": "none"}, "notes_on_the_results": {"notes": ["The remaining notes are on the crystal's structure and ground state.", "The ground state's Fermi level lies less than 0.1 eV below a gap of about 4.8 eV, with 1 hole between them for every 50 atoms. A functional without exact exchange, or a high symmetry, can spread out a carrier that the real crystal traps."]}, "run_times": {"this_property": ["Our DFT code, r²SCAN single point with Bader charges (50 atoms, 210 k-points): 4.1 min on 16 vCPUs (Intel Xeon)."]}}